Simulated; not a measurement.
{"formula": "Sc2AlCrO6", "space_group": "R3", "property": "magnetic ordering temperature, exchange couplings and magnons", "method": {"name": "r²SCAN+U (U = 1 eV on Cr) fit to collinear orders' energies, with a classical Monte Carlo", "program": "The DFT code and UppASD 6.0.2", "known_error": "On oxides and fluorides with a U it was mostly too low, and came within a quarter of the measured ordering temperature for 7 of 9 in our first test but only 1 of 11 in a second, where it gave 0.1 to 2 times the measured one, and it was far too high for a ferromagnetic iodide."}, "notes": ["The couplings are from the energies of collinear orders, with the relaxed crystal held. 18 runs were made, in cells of up to 40 atoms. The k-meshes have 24 to 60 points.", "The magnons are from linear spin-wave theory without anisotropy.", "The Curie–Weiss temperature is much rougher than an ordering temperature, and can have the wrong sign where couplings compete.", "A coupling's neighbours are the number of such pairs that an atom of its first site has, on average.", "With the same couplings, quantum spins S would have mean-field and Curie–Weiss temperatures (S + 1)/S times as large as these classical ones.", "With a U the couplings and magnons may still be too strong. Classical spins order too low, which can hide that in the temperature.", "The remaining notes are on the crystal's structure and ground state.", "In our tests on oxides, the gap in r²SCAN with a U missed measured ones by 0.5 eV on average, and was about as often too wide as too narrow.", "r²SCAN+U can choose the wrong magnetic order, or give one to a crystal that really has none."], "structure": {"cell": {"a": 5.119, "c": 13.447}, "sites": [["Sc", "3a", 0, 0, 0], ["Sc", "3a", 0, 0, 0.4986], ["Al", "3a", 0, 0, 0.2126], ["Cr", "3a", 0, 0, 0.7104], ["O", "9b", 0.0508, 0.3423, 0.281], ["O", "9b", 0.0583, 0.6999, 0.7842]], "relaxed_in": "r²SCAN+U (U = 1 eV on Cr)", "starting_structure": "a calculated one from the Alexandria database"}, "values": {"neel_temperature_K": 1.5, "mean_field_temperature_K": 2.0, "curie_weiss_temperature_K": -2.1, "model_keeps_the_order": true, "magnon_bandwidth_meV": 0.35, "fastest_magnon_speed_km_per_s": 0.24, "slowest_magnon_speed_km_per_s": 0.13, "mean_spins_with_what_they_induce_μB": {"Cr": 3.0}, "chief_couplings": [{"pair": "Cr–Cr", "distance_Å": 5.12, "neighbours": 6, "spins": "parallel", "J_meV": 0.0}, {"pair": "Cr–Cr", "distance_Å": 5.37, "neighbours": 6, "spins": "opposed", "J_meV": -0.07}, {"pair": "Cr–Cr", "distance_Å": 7.42, "neighbours": 6, "spins": "opposed", "J_meV": -0.01}, {"pair": "Cr–Cr", "distance_Å": 8.87, "neighbours": 6, "spins": "parallel", "J_meV": 0.0}, {"pair": "Cr–Cr", "distance_Å": 9.01, "neighbours": 12, "spins": "opposed", "J_meV": 0.0}]}, "ground_state": {"method": "r²SCAN+U", "program": "dft", "energy_above_hull_meV_per_atom": 52, "magnetic_order": "antiferromagnetic"}, "notes_on_the_results": {"notes": ["They are fitted to E = −Σ J e·e over pairs of unit vectors, so a positive J favours parallel spins. There are 6 couplings, out to 9.0 Å, which take in those of longer bonds. The fit misses the energies by 0.00 meV per spin, where those energies span 0.52 meV per spin.", "All of one atom's couplings add up to: Cr +0.51 meV. In such a sum each counts as positive where it favours this order. In the model, parallel spins lie 0.52 meV per spin above this order, with the structure held.", "In the model this order is stable against every small turn, so no spiral, canting or other order lies lower."]}, "run_times": {"this_property": ["r²SCAN+U single point, 2 runs (20 atoms, 49 k-points, spin-polarised): 17 to 21 s each on 4 vCPUs (AMD EPYC).", "r²SCAN+U single point, 16 runs (spin-polarised): from 12 s (20 atoms, 54 k-points) to 43 s (40 atoms, 30 k-points) on 16 vCPUs (AMD EPYC), summing to 6.2 min.", "UppASD, classical Heisenberg Monte Carlo temperature scan with the model's ground state and spin waves (2 spins and 36 couplings per cell, supercells of some thousands of spins): 22 s on 16 vCPUs (Intel Xeon).", "Together these used 1.8 vCPU-hours."]}}